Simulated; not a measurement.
{"formula": "C2H5KN3O3PS2", "space_group": "P-1", "property": "electronic permittivity and Born charges", "method": {"name": "HSE06 perturbation theory, with the ions held, on the structure from r²SCAN+rVV10", "program": "dft", "known_error": "In our tests of HSE06 on 19 crystals without moments, the electronic permittivity was typically 2% from the measured one, and at worst 35% too low, but no tested crystal was molecular or hydrogen-bonded."}, "notes": ["The indices and the reflectance, at normal incidence, hold well below the gap and above the vibrations, and the polarisability is by Clausius and Mossotti's relation. A single permittivity is a mean over directions, and the single index and the reflectance follow from the mean electronic permittivity. The principal indices are listed lowest first, and the birefringence is their spread.", "Tensors have x along a and y in the plane of a and b, and a Born tensor is that of the atom at its site's listed position, with a row for each direction of the field. An element's sites are numbered in the structure's order.", "The structure's stability wasn't tested in HSE06.", "The remaining notes are on the crystal's structure and ground state.", "The gap in r²SCAN+rVV10 is typically 20 to 30% too narrow, by our tests."], "values": {"electronic_permittivity": 2.82, "refractive_index": 1.68, "principal_refractive_indices": [1.631, 1.651, 1.75], "birefringence": 0.119, "reflectance_below_the_gap": 0.064, "electronic_polarisability_Å3_per_formula_unit": 19.7, "electronic_permittivity_tensor": [[2.95, 0.07, 0.15], [0.07, 2.68, 0.02], [0.15, 0.02, 2.82]], "born_charges_e": [{"site": "K", "mean": 1.26, "tensor": [[1.26, -0.05, -0.02], [-0.02, 1.27, -0.15], [0.07, -0.01, 1.26]]}, {"site": "C1", "mean": 2.03, "tensor": [[2.33, 0.89, 0.74], [0.9, 2.13, -0.23], [1.14, -0.43, 1.64]]}, {"site": "C2", "mean": 2.08, "tensor": [[1.82, 0.83, 0.43], [0.61, 2.13, -0.81], [1.07, -0.99, 2.29]]}, {"site": "P", "mean": 2.89, "tensor": [[3.49, -0.39, 0.19], [-0.49, 1.9, 0.68], [0.16, 0.5, 3.28]]}, {"site": "O1", "mean": -1.54, "tensor": [[-2.01, -0.93, -0.26], [-0.91, -1.66, -0.1], [-0.52, -0.13, -0.96]]}, {"site": "O2", "mean": -1.53, "tensor": [[-0.95, -0.29, -0.17], [-0.2, -1.71, 0.82], [-0.3, 1.11, -1.92]]}, {"site": "O3", "mean": -1.22, "tensor": [[-1.0, -0.25, -0.34], [-0.22, -1.41, 0.15], [-0.28, -0.2, -1.26]]}, {"site": "N1", "mean": -1.32, "tensor": [[-1.24, -0.55, 0], [-0.56, -1.71, 0.45], [-0.2, 0.62, -0.99]]}, {"site": "N2", "mean": -1.65, "tensor": [[-1.92, -0.04, -0.88], [-0.43, -1.34, -0.33], [-1.0, -0.05, -1.69]]}, {"site": "N3", "mean": -1.63, "tensor": [[-1.67, -0.26, -0.49], [-0.17, -1.06, 0.26], [-0.84, 0.37, -2.15]]}, {"site": "H1", "mean": 0.65, "tensor": [[1.11, -0.13, 0.41], [0.14, 0.19, 0.24], [0.47, 0.04, 0.65]]}, {"site": "H2", "mean": 0.56, "tensor": [[0.55, 0.38, 0.03], [0.47, 0.95, 0.07], [0.15, 0.24, 0.19]]}, {"site": "H3", "mean": 0.61, "tensor": [[0.32, -0.22, 0.11], [-0.25, 0.82, -0.58], [0.12, -0.46, 0.7]]}, {"site": "H4", "mean": 0.56, "tensor": [[0.35, 0.11, 0.4], [0.02, 0.33, 0.16], [0.15, 0.3, 1.0]]}, {"site": "H5", "mean": 0.64, "tensor": [[0.65, 0.42, -0.16], [0.57, 0.96, -0.14], [-0.41, -0.35, 0.31]]}, {"site": "S1", "mean": -1.28, "tensor": [[-1.36, 0.21, 0.22], [0.29, -1.06, -0.39], [0.46, -0.48, -1.41]]}, {"site": "S2", "mean": -1.13, "tensor": [[-1.72, 0.27, -0.21], [0.26, -0.73, -0.11], [-0.24, -0.08, -0.94]]}]}, "structure": {"cell": {"a": 6.591, "b": 6.744, "c": 10.273, "alpha": 89.79, "beta": 75.93, "gamma": 81.79}, "sites": [["K", "2i", 0.1599, 0.3774, 0.2155], ["C", "2i", 0.2089, 0.9686, 0.6238], ["C", "2i", 0.3056, 0.2896, 0.53], ["P", "2i", 0.4112, 0.1792, 0.761], ["O", "2i", 0.114, 0.8267, 0.6131], ["O", "2i", 0.2965, 0.4063, 0.4378], ["O", "2i", 0.4178, 0.6853, 0.8929], ["N", "2i", 0.1831, 0.1377, 0.5499], ["N", "2i", 0.3446, 0.9666, 0.7042], ["N", "2i", 0.4332, 0.3008, 0.614], ["H", "2i", 0.078, 0.1402, 0.4902], ["H", "2i", 0.3385, 0.5715, 0.9058], ["H", "2i", 0.3536, 0.8457, 0.7658], ["H", "2i", 0.3883, 0.7512, 0.9817], ["H", "2i", 0.4664, 0.5924, 0.4065], ["S", "2i", 0.1665, 0.3106, 0.9014], ["S", "2i", 0.3103, 0.8688, 0.1988]], "relaxed_in": "r²SCAN+rVV10", "starting_structure": "a calculated one from the Materials Project"}, "ground_state": {"method": "r²SCAN+rVV10", "program": "dft", "energy_above_hull_meV_per_atom": 96, "magnetic_order": "none"}, "run_times": {"this_property": ["HSE06 single point (34 atoms, 8 k-points): 10 s on 16 vCPUs (AMD EPYC).", "HSE06 DFPT permittivity and Born charges with their ground state (34 atoms, 8 k-points, further k-points of its own for the field's response): 2.5 min on 16 vCPUs (Intel Xeon).", "Together these used 43 vCPU-minutes."]}}